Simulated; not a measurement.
{"material": "Ir(111) on ScB₂(10−11) (aluminium diboride structure)", "family": "metal films on ceramics with which they would react", "design": {"metal": "Ir(111)", "substrate": "ScB2(10-11)"}, "interface": "Ir(111) on ScB₂(10−11) (aluminium diboride structure)", "metal_structure": "fcc", "model": "A clean film on a clean face, at 0 K. It is strained to a common cell with at least six of its atoms to a layer, and never to a smaller one or a multiple of that, even where the two lattices match, so it usually meets the face at many different sites. The work of adhesion is the work to part them, or twice the metal's surface energy if that is less. The contact angle follows from it by the Young–Dupré equation.", "method": "r²SCAN+rVV10 with PAW at 450 eV, in the DFT code. The learned potential PET-MAD searched for the face's reconstruction and the film's placing, and DFT relaxed the lowest that it found, with the ceramic's lower half held and the film's outer layers rigid. There is no dipole correction. Each material's crystal and surface energy, and an insulator's band edges, were calculated once beforehand, and aren't among this design's timed runs.", "check_against_measurements": {"summary": "This method failed its check. On 45 pairs that would react, changes in the work of adhesion were 1.3 J/m² from those of liquid drops, mostly read at second hand, where 0.45 was allowed and predicting none gives 0.94. Under half of the large changes had the right sign. The drops' works were divided by 0.78, for temperature. A real drop lies on the products of its reaction, while this film lies on the unreacted crystal. The angle was not scored, and the height and any barrier are unchecked.", "properties": {}}, "caution": "Some of these results are doubtful; see the notes after them.", "work_of_adhesion_J_per_m2": 4.34, "work_to_part_J_per_m2": 4.34, "work_to_part_before_sides_relax_J_per_m2": 5.17, "work_to_part_by_PET_MAD_J_per_m2": 3.87, "given_back_as_sides_relax_J_per_m2": {"film": 0.45, "ceramic": 0.38}, "contact_angle_degrees": 61, "metal_surface_energy_J_per_m2": 2.91, "ceramic_surface_energy_mean_of_both_faces_J_per_m2": 2.68, "first_layer_above_highest_ceramic_atom_angstrom": 1.79, "first_layer_to_nearest_ceramic_atom": {"Ir–B": {"least_angstrom": 2.08, "mean_angstrom": 2.43, "film_atoms": 13, "film_atoms_near_the_least": 9, "near_means_within_angstrom": 0.35}, "Ir–Sc": {"least_angstrom": 2.5, "mean_angstrom": 2.75, "film_atoms": 13, "film_atoms_near_the_least": 10, "near_means_within_angstrom": 0.35}}, "in_the_top_angstrom_of_a_cell_of_the_bare_face": "2 B and 1 Sc", "area_angstrom2": 83.7, "film_principal_strains": [0.029, -0.0166], "angle_as_laid_between_film_shortest_in_plane_bond_and_face_shortest_repeat_degrees": 22.0, "k_mesh": [5, 2, 1], "crystals": ["ScB₂ is indexed in P6/mmm, with a = 3.139 Å, c = 3.518 Å, as DFT relaxed it. It started from the Crystallography Open Database's entry 1510831, which PET-MAD relaxed first."], "structure_relaxed_by_PET_MAD": {"cell_angstrom": [[-3.67, -2.96, 0.0], [9.941, -14.802, 0.0], [0.0, 0.0, 26.54]], "elements": ["B", "B", "B", "B", "B", "B", "Sc", "Sc", "Sc", "Sc", "Sc", "Sc", "B", "B", "B", "B", "B", "B", "B", "B", "B", "B", "B", "B", "Sc", "Sc", "Sc", "Sc", "Sc", "Sc", "B", "B", "B", "B", "B", "B", "B", "B", "B", "B", "B", "B", "Sc", "Sc", "Sc", "Sc", "Sc", "Sc", "B", "B", "B", "B", "B", "B", "B", "B", "B", "B", "B", "B", "Sc", "Sc", "Sc", "Sc", "Sc", "Sc", "B", "B", "B", "B", "B", "B", "Ir", "Ir", "Ir", "Ir", "Ir", "Ir", "Ir", "Ir", "Ir", "Ir", "Ir", "Ir", "Ir", "Ir", "Ir", "Ir", "Ir", "Ir", "Ir", "Ir", "Ir", "Ir", "Ir", "Ir", "Ir", "Ir", "Ir", "Ir", "Ir", "Ir", "Ir", "Ir", "Ir", "Ir", "Ir", "Ir", "Ir", "Ir", "Ir", "Ir", "Ir", "Ir", "Ir", "Ir", "Ir", "Ir", "Ir", "Ir", "Ir", "Ir", "Ir", "Ir"], "positions_angstrom": [[4.904, -11.584, 5.5], [3.859, -8.624, 5.5], [2.814, -5.664, 5.5], [1.769, -2.703, 5.5], [-2.946, -2.703, 5.5], [5.95, -14.545, 5.5], [3.644, -13.694, 5.573], [2.599, -10.734, 5.573], [1.554, -7.773, 5.573], [0.509, -4.813, 5.573], [-0.536, -1.853, 5.573], [8.359, -13.694, 5.573], [4.926, -9.912, 5.987], [3.881, -6.952, 5.987], [-0.834, -6.952, 5.987], [-1.879, -3.991, 5.987], [7.017, -15.833, 5.987], [5.972, -12.872, 5.987], [6.042, -9.518, 7.416], [1.327, -9.518, 7.416], [0.282, -6.558, 7.416], [-0.763, -3.598, 7.416], [8.132, -15.439, 7.416], [7.087, -12.479, 7.416], [4.695, -11.659, 7.844], [3.65, -8.699, 7.844], [2.605, -5.739, 7.844], [1.56, -2.778, 7.844], [-3.155, -2.778, 7.844], [5.741, -14.62, 7.844], [7.049, -10.828, 8.146], [2.334, -10.828, 8.146], [1.289, -7.868, 8.146], [0.244, -4.908, 8.146], [-0.801, -1.948, 8.146], [8.094, -13.789, 8.146], [4.419, -13.431, 9.609], [3.352, -10.47, 9.608], [2.311, -7.506, 9.606], [1.272, -4.541, 9.576], [0.228, -1.582, 9.574], [5.462, -16.383, 9.603], [5.702, -9.638, 9.993], [0.978, -9.637, 9.968], [-0.047, -6.666, 9.952], [-1.086, -3.711, 9.908], [7.819, -15.544, 9.968], [6.777, -12.593, 9.967], [4.386, -11.78, 10.356], [3.316, -8.831, 10.347], [2.283, -5.825, 10.33], [1.246, -2.883, 10.279], [-3.458, -2.887, 10.308], [5.449, -14.742, 10.343], [5.483, -11.413, 11.753], [4.322, -8.444, 11.769], [3.342, -5.453, 11.766], [-1.388, -5.451, 11.665], [-2.359, -2.522, 11.651], [6.534, -14.37, 11.733], [4.105, -13.5, 12.124], [3.024, -10.597, 12.115], [1.988, -7.587, 12.131], [0.974, -4.587, 12.064], [-0.012, -1.715, 12.11], [8.893, -13.553, 12.154], [5.355, -9.763, 12.613], [4.336, -6.784, 12.363], [-0.388, -6.655, 12.466], [-1.412, -3.819, 12.259], [7.538, -15.724, 12.496], [6.498, -12.784, 12.448], [-2.445, -5.998, 14.387], [-5.18, -6.412, 14.299], [-4.488, -3.779, 14.379], [-0.72, -8.078, 14.028], [-3.389, -8.589, 14.402], [1.144, -9.988, 14.399], [-1.528, -10.512, 14.644], [2.891, -12.135, 14.352], [0.222, -12.47, 14.333], [1.113, -17.147, 14.517], [1.858, -14.618, 13.998], [2.923, -19.136, 14.456], [3.685, -16.55, 14.401], [-3.707, -6.915, 16.56], [-2.797, -4.389, 16.597], [-5.502, -4.886, 16.666], [-1.887, -8.935, 16.662], [-0.971, -6.461, 16.668], [-0.025, -11.013, 16.694], [-2.84, -11.476, 16.667], [1.726, -13.076, 16.638], [-0.969, -13.523, 16.626], [3.526, -15.106, 16.65], [0.805, -15.551, 16.61], [5.352, -17.15, 16.678], [2.639, -17.633, 16.696], [-4.941, -7.889, 18.826], [-4.012, -5.384, 18.826], [-3.082, -2.879, 18.826], [-3.129, -9.939, 18.826], [-2.2, -7.434, 18.826], [-1.317, -11.988, 18.826], [-0.388, -9.483, 18.826], [0.494, -14.038, 18.826], [1.424, -11.533, 18.826], [2.306, -16.087, 18.826], [3.235, -13.582, 18.826], [4.118, -18.136, 18.826], [5.047, -15.632, 18.826], [-2.494, -5.916, 21.04], [-5.235, -6.371, 21.04], [-4.306, -3.866, 21.04], [-0.682, -7.965, 21.04], [-3.423, -8.42, 21.04], [1.129, -10.014, 21.04], [-1.611, -10.47, 21.04], [2.941, -12.064, 21.04], [0.2, -12.519, 21.04], [1.083, -17.074, 21.04], [2.012, -14.569, 21.04], [2.894, -19.123, 21.04], [3.824, -16.618, 21.04]]}, "structure_relaxed_by_DFT": {"cell_angstrom": [[-3.67, -2.96, 0.0], [9.941, -14.802, 0.0], [0.0, 0.0, 26.54]], "elements": ["B", "B", "B", "B", "B", "B", "Sc", "Sc", "Sc", "Sc", "Sc", "Sc", "B", "B", "B", "B", "B", "B", "B", "B", "B", "B", "B", "B", "Sc", "Sc", "Sc", "Sc", "Sc", "Sc", "B", "B", "B", "B", "B", "B", "B", "B", "B", "B", "B", "B", "Sc", "Sc", "Sc", "Sc", "Sc", "Sc", "B", "B", "B", "B", "B", "B", "B", "B", "B", "B", "B", "B", "Sc", "Sc", "Sc", "Sc", "Sc", "Sc", "B", "B", "B", "B", "B", "B", "Ir", "Ir", "Ir", "Ir", "Ir", "Ir", "Ir", "Ir", "Ir", "Ir", "Ir", "Ir", "Ir", "Ir", "Ir", "Ir", "Ir", "Ir", "Ir", "Ir", "Ir", "Ir", "Ir", "Ir", "Ir", "Ir", "Ir", "Ir", "Ir", "Ir", "Ir", "Ir", "Ir", "Ir", "Ir", "Ir", "Ir", "Ir", "Ir", "Ir", "Ir", "Ir", "Ir", "Ir", "Ir", "Ir", "Ir", "Ir", "Ir", "Ir", "Ir", "Ir"], "positions_angstrom": [[4.904, -11.584, 5.5], [3.859, -8.624, 5.5], [2.814, -5.664, 5.5], [1.769, -2.703, 5.5], [-2.946, -2.703, 5.5], [5.95, -14.545, 5.5], [3.644, -13.694, 5.573], [2.599, -10.734, 5.573], [1.554, -7.773, 5.573], [0.509, -4.813, 5.573], [-0.536, -1.853, 5.573], [8.359, -13.694, 5.573], [4.926, -9.912, 5.987], [3.881, -6.952, 5.987], [-0.834, -6.952, 5.987], [-1.879, -3.991, 5.987], [7.017, -15.833, 5.987], [5.972, -12.872, 5.987], [6.042, -9.518, 7.416], [1.327, -9.518, 7.416], [0.282, -6.558, 7.416], [-0.763, -3.598, 7.416], [8.132, -15.439, 7.416], [7.087, -12.479, 7.416], [4.695, -11.659, 7.844], [3.65, -8.699, 7.844], [2.605, -5.739, 7.844], [1.56, -2.778, 7.844], [-3.155, -2.778, 7.844], [5.741, -14.62, 7.844], [7.049, -10.828, 8.146], [2.334, -10.828, 8.146], [1.289, -7.868, 8.146], [0.244, -4.908, 8.146], [-0.801, -1.948, 8.146], [8.094, -13.789, 8.146], [4.43, -13.42, 9.592], [3.36, -10.47, 9.585], [2.322, -7.499, 9.588], [1.274, -4.542, 9.562], [0.234, -1.576, 9.56], [5.468, -16.376, 9.588], [5.712, -9.633, 9.97], [0.991, -9.63, 9.946], [-0.043, -6.667, 9.938], [-1.08, -3.715, 9.897], [7.828, -15.535, 9.964], [6.786, -12.582, 9.958], [4.398, -11.766, 10.326], [3.328, -8.823, 10.31], [2.29, -5.823, 10.315], [1.257, -2.88, 10.251], [-3.443, -2.875, 10.298], [5.467, -14.722, 10.311], [5.507, -11.387, 11.742], [4.376, -8.436, 11.705], [3.365, -5.439, 11.762], [-1.373, -5.457, 11.636], [-2.334, -2.501, 11.646], [6.583, -14.332, 11.709], [4.145, -13.475, 12.105], [3.065, -10.578, 12.099], [2.026, -7.583, 12.119], [0.988, -4.583, 12.062], [0.021, -1.723, 12.107], [8.924, -13.504, 12.134], [5.395, -9.749, 12.545], [4.382, -6.788, 12.311], [-0.363, -6.67, 12.433], [-1.388, -3.814, 12.224], [7.577, -15.684, 12.49], [6.53, -12.726, 12.398], [-2.433, -5.99, 14.367], [-5.158, -6.421, 14.267], [-4.477, -3.809, 14.359], [-0.718, -8.065, 14.05], [-3.377, -8.6, 14.362], [1.156, -9.986, 14.338], [-1.51, -10.52, 14.613], [2.897, -12.137, 14.33], [0.25, -12.482, 14.353], [1.109, -17.17, 14.476], [1.896, -14.618, 14.041], [2.933, -19.153, 14.438], [3.679, -16.594, 14.333], [-3.711, -6.925, 16.524], [-2.797, -4.405, 16.547], [-5.5, -4.898, 16.611], [-1.889, -8.946, 16.616], [-0.982, -6.469, 16.611], [-0.015, -11.021, 16.651], [-2.837, -11.482, 16.625], [1.72, -13.084, 16.597], [-0.983, -13.531, 16.579], [3.521, -15.127, 16.588], [0.812, -15.573, 16.571], [5.338, -17.16, 16.613], [2.624, -17.643, 16.651], [-4.949, -7.894, 18.776], [-4.02, -5.389, 18.776], [-3.091, -2.884, 18.776], [-3.137, -9.943, 18.776], [-2.208, -7.438, 18.776], [-1.326, -11.993, 18.776], [-0.397, -9.488, 18.776], [0.486, -14.042, 18.776], [1.415, -11.537, 18.776], [2.298, -16.092, 18.776], [3.227, -13.587, 18.776], [4.109, -18.141, 18.776], [5.038, -15.636, 18.776], [-2.502, -5.92, 20.99], [-5.243, -6.376, 20.99], [-4.314, -3.871, 20.99], [-0.691, -7.97, 20.99], [-3.432, -8.425, 20.99], [1.121, -10.019, 20.99], [-1.62, -10.475, 20.99], [2.932, -12.069, 20.99], [0.192, -12.524, 20.99], [1.074, -17.078, 20.99], [2.003, -14.574, 20.99], [2.886, -19.128, 20.99], [3.815, -16.623, 20.99]]}, "notes_on_the_results": {"warnings": ["The ceramic's top, from which the height is taken, is at its highest B, and 0.31 Å above the bare face's. Of the atoms in its outer 1 Å, 4 of 12 B have risen by 0.16 to 0.31 Å, 2 of 12 B have sunk by 0.11 to 0.12 Å and 1 of 6 Sc has sunk by 0.10 Å. The rest have kept their heights within 0.1 Å.", "By PET-MAD's energies of known phases, these two would react, by 0.22 eV an atom. This is their contact before any new phase has grown."]}, "run_times": ["search of a film's placings with PET-MAD (124 atoms): 120 s on 16 vCPUs (AMD EPYC).", "r²SCAN+rVV10 relaxation of a slab, 5 runs (52 to 124 atoms): 56 to 385 s each on 16 vCPUs (Intel Xeon)."]}